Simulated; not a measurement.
{"formula": "Sr2YMg", "space_group": "P4mm", "property": "magnetic ground state among collinear orders", "method": {"name": "r²SCAN", "program": "dft", "known_error": "On metals with no moment on V to Ni or in an f shell in our tests, it told rightly whether a magnet has a net moment or is an antiferromagnet in 4 of 7, gave moments to 7 of 18 that have no magnetic order, and made weak magnets' moments several times too large. Its competing phases and elements may have used any of our builds. Put on one zero, their energies agreed within 0.13 meV per atom in nine of ten, but about one magnetic run in fifty ended in another state."}, "notes": ["The moments are spins alone, and a site's is that within a sphere whose radius is about 0.4 of its atom's shortest bond.", "A label such as Sr1 counts that element's sites, in the structure's order.", "The polarisation is averaged over about 0.1 eV.", "r²SCAN can give a metal moments that are too large, or that the real one lacks, and can choose the wrong order."], "caution": "Some of these results are doubtful; see the notes after them.", "structure": {"cell": {"a": 4.019, "c": 10.049}, "sites": [["Sr", "1a", 0, 0, 0], ["Sr", "1b", 0.5, 0.5, 0.3405], ["Y", "1a", 0, 0, 0.612], ["Mg", "1b", 0.5, 0.5, 0.7742]], "relaxed_in": "r²SCAN", "starting_structure": "a calculated one from the Alexandria database"}, "values": {"magnetic_order": "ferromagnetic", "kind_of_order_is_decided_in_this_method": true, "net_moment_μB_per_formula_unit": 1.29, "magnetisation_T": 0.092, "site_moments_μB": {"Sr1": 0.06, "Sr2": 0.15, "Y": 0.34}, "spin_polarisation_at_fermi_level_percent": 47, "list_of_orders": [{"order": "parallel spins", "energy_meV_per_magnetic_atom": 0}, {"order": "spins opposed in 1/4 of the Y–Y pairs at 4.01 Å (0.2 μB on Y)", "energy_meV_per_magnetic_atom": 12.0}, {"order": "spins opposed in half of the Y–Y pairs at 4.01 Å", "energy_meV_per_magnetic_atom": 51}, {"order": "no moments", "energy_meV_per_magnetic_atom": 77}]}, "ground_state": {"method": "r²SCAN", "program": "dft", "energy_above_hull_meV_per_atom": 95}, "notes_on_the_results": {"notes": ["By their coarse meshes of k-points, the list's energies can be several meV off.", "This is the lowest state found from eight collinear starts. The list's distances and energies, per Y, are from rougher runs with fewer k-points, on the structure relaxed from parallel spins. With the two compared states relaxed and with the full k-points, the best other state lies 5.7 meV per Y higher. Most of the moment lies outside the spheres of the atoms that count as magnetic, so these energies aren't couplings between those atoms' spins. The best other state turns over less often than the simplest orders do, as with two layers up and two down, or unevenly, as with one spin in four. Against parallel spins, the lowest of the simplest lies at +24 meV per Y with the full k-points.", "The best other state, which lay at +12.0 meV per Y in the rougher runs, has relaxed into a structure that differs from the ground state's by a strain of up to 0.6% and shifts of up to 0.12 Å. A start with parallel spins that is relaxed from there reaches no clearly lower form."]}}